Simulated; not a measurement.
{"formula": "CsBrF4", "space_group": "Immm", "property": "infrared spectrum", "method": {"name": "r²SCAN, from the harmonic vibrations at Γ and the Born charges", "program": "dft", "known_error": "In our tests of r²SCAN on 200 measured infrared and Raman lines of 41 crystals, half of the frequencies were within 1.6% and nine in ten within 7%, soft ones worst, but no intensity was compared with a measurement."}, "notes": ["By symmetry, the optical modes are 5Ag + 2B1g + 3B2g + 5B3g, seen in Raman spectra alone; 6B1u + 6B2u + 5B3u, seen in infrared spectra alone; and Au, seen in neither.", "Only a few kinds of bond are examined in naming a mode's motion, so it may also stretch others.", "The lines are at their harmonic, transverse frequencies. Stability away from Γ wasn't calculated. Intensities are areas, averaged over directions and for a mole of the formula as it's written. A relative one has the largest as 100, and is null where symmetry forbids the line. Brackets give the direction of the field that is absorbed. Only the main shares of the kinetic energy are given.", "The remaining notes are on the crystal's structure and ground state.", "The gap of a halide in r²SCAN is typically 25 to 35% too narrow, by our tests."], "caution": "Some of these results are doubtful; see the notes after them.", "values": {"infrared_active_lines": 17, "strongest_line_cm-1": 425, "its_intensity_km_per_mol": 787, "total_intensity_km_per_mol": 1682, "highest_polar_longitudinal_frequency_cm-1": 567, "lines": [{"frequency_cm-1": 41, "symmetry": "B3g", "relative_intensity": null, "raman_active": true, "kinetic_energy": "F 60%, Cs 40%", "motion": "turns BrF₄ groups"}, {"frequency_cm-1": 51, "symmetry": "B2g", "relative_intensity": null, "raman_active": true, "kinetic_energy": "Cs 94%"}, {"frequency_cm-1": 56, "symmetry": "B2u (∥ b)", "relative_intensity": 2, "raman_active": false, "kinetic_energy": "Cs 36%, F 35%, Br 29%", "motion": "shifts BrF₄ groups"}, {"frequency_cm-1": 62, "symmetry": "B3u (∥ a)", "relative_intensity": 3, "raman_active": false, "kinetic_energy": "Cs 54%, Br 24%, F 22%"}, {"frequency_cm-1": 64, "symmetry": "B3g", "relative_intensity": null, "raman_active": true, "kinetic_energy": "F 66%, Cs 34%", "motion": "turns BrF₄ groups"}, {"frequency_cm-1": 66, "symmetry": "Ag", "relative_intensity": null, "raman_active": true, "kinetic_energy": "Cs 100%"}, {"frequency_cm-1": 68, "symmetry": "B1g", "relative_intensity": null, "raman_active": true, "kinetic_energy": "F 100%", "motion": "turns BrF₄ groups"}, {"frequency_cm-1": 70, "symmetry": "B2u (∥ b)", "relative_intensity": 0, "raman_active": false, "kinetic_energy": "F 45%, Br 38%, Cs 18%", "motion": "shifts BrF₄ groups"}, {"frequency_cm-1": 81, "symmetry": "B1u (∥ c)", "relative_intensity": 0, "raman_active": false, "kinetic_energy": "Br 54%, F 44%", "motion": "shifts BrF₄ groups"}, {"frequency_cm-1": 84, "symmetry": "B2g", "relative_intensity": null, "raman_active": true, "kinetic_energy": "F 100%", "motion": "turns BrF₄ groups"}, {"frequency_cm-1": 85, "symmetry": "B3u (∥ a)", "relative_intensity": 0, "raman_active": false, "kinetic_energy": "Br 57%, F 43%", "motion": "shifts BrF₄ groups"}, {"frequency_cm-1": 85, "symmetry": "B1u (∥ c)", "relative_intensity": 7, "raman_active": false, "kinetic_energy": "Cs 51%, F 28%, Br 21%"}, {"frequency_cm-1": 86, "symmetry": "B3g", "relative_intensity": null, "raman_active": true, "kinetic_energy": "F 73%, Cs 27%", "motion": "turns BrF₄ groups"}, {"frequency_cm-1": 103, "symmetry": "B2g", "relative_intensity": null, "raman_active": true, "kinetic_energy": "F 94%", "motion": "turns BrF₄ groups"}, {"frequency_cm-1": 123, "symmetry": "B1g", "relative_intensity": null, "raman_active": true, "kinetic_energy": "F 100%", "motion": "turns BrF₄ groups"}, {"frequency_cm-1": 159, "symmetry": "B2u (∥ b)", "relative_intensity": 0, "raman_active": false, "kinetic_energy": "F 86%", "motion": "bends BrF₄ groups"}, {"frequency_cm-1": 176, "symmetry": "B2u (∥ b)", "relative_intensity": 0, "raman_active": false, "kinetic_energy": "F 88%", "motion": "bends BrF₄ groups"}, {"frequency_cm-1": 191, "symmetry": "Au", "relative_intensity": null, "raman_active": false, "kinetic_energy": "F 100%", "motion": "bends BrF₄ groups"}, {"frequency_cm-1": 196, "symmetry": "B1u (∥ c)", "relative_intensity": 0, "raman_active": false, "kinetic_energy": "F 93%", "motion": "bends BrF₄ groups"}, {"frequency_cm-1": 201, "symmetry": "B3u (∥ a)", "relative_intensity": 0, "raman_active": false, "kinetic_energy": "F 98%", "motion": "bends BrF₄ groups"}, {"frequency_cm-1": 203, "symmetry": "B1u (∥ c)", "relative_intensity": 0, "raman_active": false, "kinetic_energy": "F 90%", "motion": "bends BrF₄ groups"}, {"frequency_cm-1": 229, "symmetry": "Ag", "relative_intensity": null, "raman_active": true, "kinetic_energy": "F 100%", "motion": "bends BrF₄ groups"}, {"frequency_cm-1": 237, "symmetry": "B3g", "relative_intensity": null, "raman_active": true, "kinetic_energy": "F 100%", "motion": "bends BrF₄ groups"}, {"frequency_cm-1": 302, "symmetry": "B3u (∥ a)", "relative_intensity": 8, "raman_active": false, "kinetic_energy": "F 52%, Br 48%", "motion": "bends BrF₄ groups"}, {"frequency_cm-1": 320, "symmetry": "B3u (∥ a)", "relative_intensity": 0, "raman_active": false, "kinetic_energy": "F 58%, Br 42%", "motion": "bends BrF₄ groups"}, {"frequency_cm-1": 424, "symmetry": "Ag", "relative_intensity": null, "raman_active": true, "kinetic_energy": "F 100%", "motion": "stretches Br–F antisymmetrically"}, {"frequency_cm-1": 425, "symmetry": "B2u (∥ b)", "relative_intensity": 100, "raman_active": false, "kinetic_energy": "F 60%, Br 40%", "motion": "stretches Br–F antisymmetrically"}, {"frequency_cm-1": 425, "symmetry": "B3g", "relative_intensity": null, "raman_active": true, "kinetic_energy": "F 100%", "motion": "stretches Br–F antisymmetrically"}, {"frequency_cm-1": 451, "symmetry": "B1u (∥ c)", "relative_intensity": 86, "raman_active": false, "kinetic_energy": "F 59%, Br 41%", "motion": "stretches Br–F antisymmetrically"}, {"frequency_cm-1": 455, "symmetry": "B1u (∥ c)", "relative_intensity": 5, "raman_active": false, "kinetic_energy": "F 61%, Br 39%", "motion": "stretches Br–F antisymmetrically"}, {"frequency_cm-1": 482, "symmetry": "B2u (∥ b)", "relative_intensity": 0, "raman_active": false, "kinetic_energy": "F 59%, Br 41%", "motion": "stretches Br–F antisymmetrically"}, {"frequency_cm-1": 509, "symmetry": "Ag", "relative_intensity": null, "raman_active": true, "kinetic_energy": "F 100%", "motion": "stretches Br–F symmetrically"}, {"frequency_cm-1": 513, "symmetry": "Ag", "relative_intensity": null, "raman_active": true, "kinetic_energy": "F 100%", "motion": "stretches Br–F symmetrically"}]}, "structure": {"cell": {"a": 5.538, "b": 6.924, "c": 12.302}, "sites": [["Cs", "4i", 0, 0, 0.2164], ["Br", "2b", 0, 0.5, 0.5], ["Br", "2d", 0.5, 0, 0.5], ["F", "4g", 0, 0.2247, 0], ["F", "4j", 0.5, 0, 0.3436], ["F", "8l", 0, 0.308, 0.3881]], "relaxed_in": "r²SCAN", "starting_structure": "a calculated one from the Materials Project"}, "ground_state": {"method": "r²SCAN", "program": "dft", "energy_above_hull_meV_per_atom": 0, "magnetic_order": "none"}, "notes_on_the_results": {"notes": ["The second strongest line, at 451 cm⁻¹, is 86% as strong as the strongest, so a small error could make them change places.", "The Born charges, as means over directions and each element's atoms, are 1.42 for Cs, 3.06 for Br and −1.12 for F. A line's dipole needn't follow from the mean Born charges, since their principal values run from 0.79 to 4.52 for Br and from −2.42 to −0.46 for F."]}, "run_times": {"this_property": ["r²SCAN DFPT Γ-point phonons, permittivity and Born charges with their ground state (12 atoms, 48 k-points, further k-points of its own for the field's response): 31 s on 16 vCPUs (Intel Xeon)."]}}